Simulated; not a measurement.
{"formula": "SrFeSbO5", "space_group": "C2/c", "property": "Mössbauer parameters", "of": {"nucleus": "121Sb"}, "method": {"name": "r²SCAN", "program": "dft", "known_error": "In our tests its isomer shifts missed 16 measured ones by 0.5 mm/s on average, and its quadrupole couplings missed 83 measured ones of various elements, three of them Sb's, by 10% in the median."}, "notes": ["Those differ slightly, which adds to the error of any difference between the runs, and can by itself fail a check.", "The parameters are for atoms at rest. Velocities are for the γ ray of 37.13 keV. They are calculated without the U, on the structure and in the magnetic order that r²SCAN+U gave. The coupling is eQVzz, for the ground level's tabulated quadrupole moment Q of −543 mb (Stone, IAEA, INDC(NDS)-0833, 2021).", "The hyperfine field rests on the calculated magnetic order, leaves out its orbital and dipolar parts, and isn't given as a value. At Sb in Pd₂MnSb it was 15% too large (Phys. Rev. C 13, OSTI 7362589).", "The isomer shift is against InSb, from the density at the nucleus by a straight line that is fitted to the measured shifts of 16 sites. In our tests that line put InSb itself at +0.47 mm/s, and not at zero. How well it ranks similar crystals hasn't been tested.", "Spin–orbit coupling is left out, which can move the gradients at and beside Sb. In our tests it moved some heavy elements' by next to nothing, and Bi's in Bi₂Se₃ by over half.", "The gradients are those of the magnetic state, whose order, uneven filling of the orbitals or slight distortion can give a site a gradient or an asymmetry that the structure's symmetry forbids.", "The remaining notes are on the crystal's structure and ground state.", "In our tests on oxides, the gap in r²SCAN with a U missed measured ones by 0.5 eV on average, and was about as often too wide as too narrow.", "r²SCAN+U can choose the wrong magnetic order, or give one to a crystal that really has none."], "structure": {"cell": {"a": 6.887, "b": 9.395, "c": 7.4, "beta": 113.45}, "sites": [["Sr", "4e", 0, 0.3328, 0.25], ["Fe", "4e", 0, 0.6869, 0.25], ["Sb", "4a", 0, 0, 0], ["O", "4e", 0, 0.0696, 0.25], ["O", "8f", 0.0979, 0.1963, 0.5974], ["O", "8f", 0.1994, 0.4416, 0.9185]], "relaxed_in": "r²SCAN+U (U = 2.5 eV on Fe)", "starting_structure": "a calculated one from the Alexandria database"}, "values": {"sites": {"Sb": {"isomer_shift_mm_per_s": 8.32, "quadrupole_coupling_mm_per_s": -0.6, "Vzz_1e21_V_per_m2": 1.37, "asymmetry": 0.53, "Vzz_axis": "towards a neighbouring O", "contact_hyperfine_field_T": null}}}, "ground_state": {"method": "r²SCAN+U", "program": "dft", "energy_above_hull_meV_per_atom": 18, "magnetic_order": "antiferromagnetic"}, "notes_on_the_results": {"notes": ["At Sb the calculation gives a contact hyperfine field of size 5.6 T.", "By Löwdin's projections, Sb's valence shell holds 0.95 s and 1.75 p electrons, of which the p orbital along the axis of Vzz holds 0.58 electrons, and the two across it 0.58 each on average. These counts move charge from anions to cations, so they compare only between sites with like neighbours, and to about 0.03 electron. In our tests an imbalance of under 0.2 electron followed the gradient poorly. In a few test crystals an s electron was worth about −19 mm/s of shift, and a p electron +1."]}, "run_times": {"this_property": ["r²SCAN single point, 2 runs (32 atoms, spin-polarised): 12 s (24 k-points) and 19 s (90 k-points) on 16 vCPUs (AMD EPYC).", "r²SCAN single point with electric field gradients (32 atoms, 90 k-points, spin-polarised): 31 s on 16 vCPUs (AMD EPYC).", "r²SCAN single point (32 atoms, 90 k-points, spin-polarised): 43 s on 16 vCPUs (AMD EPYC).", "Together these used 28 vCPU-minutes."]}}